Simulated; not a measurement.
{"formula": "BiGaO3", "space_group": "Pmc2_1", "property": "relaxed structure and formation energy", "method": {"name": "r²SCAN", "program": "dft", "known_error": "On oxides and halides in our tests, it missed measured formation enthalpies by 0.07 eV per atom and volumes by 1% on average. Its competing phases and elements may have used any of our builds. Put on one zero, their energies agreed within 0.13 meV per atom in nine of ten, but about one magnetic run in fifty ended in another state."}, "notes": ["A learned potential took the relaxation's first steps, and DFT finished it. No distortion of lower symmetry was looked for, except any that an order of spins or orbitals brings, so the crystal may be unstable against one.", "The values with spin–orbit coupling rest on a further run, with no atom moved. All the others leave it out. In our tests on four compounds of Pb, formation energies lay 0.12 eV per atom below measured enthalpies on average without the coupling, and 0.03 below with it.", "The hull is built from a list of measured and predicted phases of these elements, in the same method. Most of those were relaxed by a learned potential and then loosely by DFT, which in a few left the potential's cell as it was.", "Without spin–orbit coupling, which lowers free atoms of Tl, Pb, Bi and Po, the cohesive energy is too high.", "A label such as O1 counts that element's sites, in the structure's order.", "The formation energy is relative to rhombohedral Bi, α-Ga and O₂ molecules.", "With spin–orbit coupling a gap in r²SCAN is usually too narrow, so it needn't be nearer the real one than the gap without."], "structure": {"cell": {"a": 3.641, "b": 5.855, "c": 6.032}, "sites": [["Bi", "2a", 0, 0.1735, 0], ["Ga", "2b", 0.5, 0.3084, 0.4327], ["O", "2a", 0, 0.2294, 0.3598], ["O", "2b", 0.5, 0.0381, 0.6175], ["O", "2b", 0.5, 0.4377, 0.1147]], "relaxed_in": "r²SCAN", "before_relaxation": {"source": "a calculated one from the Alexandria database", "space_group": "Pmc2_1", "cell": {"a": 3.642, "b": 5.987, "c": 6.164}, "sites": [["Bi", "2a", 0, 0.1617, 0], ["Ga", "2b", 0.5, 0.3158, 0.4325], ["O", "2a", 0, 0.2325, 0.3566], ["O", "2b", 0.5, 0.0542, 0.625], ["O", "2b", 0.5, 0.424, 0.0985]]}}, "values": {"formation_energy_eV_per_atom": -1.659, "energy_above_hull_meV_per_atom": 42, "cohesive_energy_eV_per_atom": 4.39, "band_gap_eV": 3.01, "gap_is_direct": false, "least_direct_gap_eV": 3.23, "density_g_per_cm3": 8.44, "volume_Å3_per_atom": 12.86, "magnetic_order": "none", "formation_energy_with_spin_orbit_eV_per_atom": -1.567, "band_gap_with_spin_orbit_eV": 2.72, "least_direct_gap_with_spin_orbit_eV": 2.94, "dimensions_of_bonding": 3, "is_polar": true, "nearest_neighbours_Å": {"Ga–O": 1.85, "Bi–O": 2.19}, "neighbours": {"Bi": "6 O at 2.19 to 2.51 Å", "Ga": "5 O at 1.85 to 2.06 Å [GaO₅ square pyramid]", "O1": "2 Ga at 1.93 Å (141° apart) and 2 Bi at 2.19 and 2.51 Å", "O2": "1 Ga at 1.94 Å and 2 Bi at 2.31 Å", "O3": "2 Ga at 1.85 and 2.06 Å (148° apart) and 2 Bi at 2.49 Å"}, "shortest_distances_of_other_pairs_Å": {"Bi–Ga": 3.28, "Bi–Bi": 3.64, "Ga–Ga": 3.64}, "lowest_mixture_of_other_formulas": [{"formula": "Bi2Ga4O9", "space_group": "Pbam", "share_of_atoms": 0.75, "formation_energy_eV_per_atom": -1.841, "structure_is_from": "the Materials Project"}, {"formula": "Bi2O3", "space_group": "P2_1/c", "share_of_atoms": 0.25, "formation_energy_eV_per_atom": -1.284, "structure_is_from": "the Materials Project"}], "energy_above_that_mixture_meV_per_atom": 42}, "notes_on_the_results": {"notes": ["Through its 6 O, Bi shares edges with 2 Bi and 4 Ga, and corners with 2 Bi (Bi–O–Bi 101°) and 2 Ga. Through its 5 O, Ga shares edges with 4 Bi, and corners with 2 Bi and 4 Ga (Ga–O–Ga 141 to 148°).", "Another structure of this formula, a measured one (COD 4002370) in space group Pcca, lies 26 meV per atom below the crystal. That structure has a formation energy of −1.686 eV per atom and 13.9 Å³ per atom, and is listed with 20 atoms in its primitive cell. On its own mesh of k-points, that structure's gap is 2.4 eV in r²SCAN.", "No moments survive from a start with parallel spins.", "The band gap is indirect, from the zone-boundary point k = (0.5, 0, 0) to a point near k = (0, 0.48, 0.38). The least direct gap lies at a point near k = (0, 0.5, 0.37). Here k is in the reciprocal axes of the conventional cell.", "Without spin–orbit coupling, a wide gap in r²SCAN of an oxide of Bi is typically within about 10% of the measured edge of absorption."]}, "run_times": {"relaxation_and_ground_state": ["The learned potential PET-MAD, first guess at the structure, which DFT may not use (10 atoms): 12 s on 4 vCPUs (Intel Xeon).", "r²SCAN single point, 3 runs (10 atoms): from 9 s (54 k-points) to 18 s (72 k-points, spin-polarised) on 4 vCPUs (AMD EPYC), summing to 40 s.", "r²SCAN relaxation (10 atoms, 72 k-points, 6 steps): 20 s on 4 vCPUs (AMD EPYC).", "r²SCAN single point with band energies, 3 runs (10 atoms, 72 k-points): from 8 s (bands at 21 k-points) to 14 s (bands at 111 k-points) on 4 vCPUs (AMD EPYC), summing to 30 s.", "r²SCAN+SOC single point with band energies (10 atoms, 54 k-points, bands at 15 k-points): 23 s on 4 vCPUs (AMD EPYC).", "r²SCAN+SOC single point with band energies (10 atoms, 54 k-points, with a search for the band edges over many further k-points): 12 s on 16 vCPUs (AMD EPYC).", "Together these used 12 vCPU-minutes."]}}